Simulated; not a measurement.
{"formula": "Pd3VTe8", "space_group": "C2/m", "property": "band gap", "method": {"name": "HSE06, without phonons or spin–orbit coupling", "program": "dft", "known_error": "In our tests HSE06 left no gap in two magnets that are measured to have one of about 1 eV or more."}, "notes": ["The calculation keeps the crystal's symmetry, so it could miss a gap that needs orbitals or charges to order, or atoms to pair.", "The remaining notes are on the crystal's structure and ground state.", "r²SCAN+rVV10 can give a metal moments that are too large, or that the real one lacks, and can choose the wrong order."], "values": {"band_gap_eV": 0.0}, "structure": {"cell": {"a": 10.808, "b": 8.044, "c": 8.786, "beta": 128.01}, "sites": [["Pd", "2a", 0, 0, 0], ["Pd", "4f", 0.25, 0.25, 0.5], ["V", "2b", 0, 0.5, 0], ["Te", "4i", 0.2045, 0, 0.6639], ["Te", "4i", 0.2942, 0, 0.3341], ["Te", "8j", 0.053, 0.2501, 0.8366]], "relaxed_in": "r²SCAN+rVV10", "starting_structure": "a calculated one from the Alexandria database"}, "ground_state": {"method": "r²SCAN+rVV10", "program": "dft", "energy_above_hull_meV_per_atom": 51, "band_gap_eV": 0.0, "band_gap_with_spin_orbit_eV": 0.0, "magnetic_order": "antiferromagnetic"}, "run_times": {"this_property": ["HSE06 single point with band energies, 2 runs (24 atoms, 24 k-points, bands at 12 k-points, spin-polarised): 1.9 to 4.2 min each on 32 vCPUs.", "PBEsol+U single point, 2 runs (24 atoms, 9 k-points, spin-polarised): 15 to 20 s each on 4 vCPUs (Intel Xeon).", "PBEsol+U search for the lowest filling of the orbitals (24 atoms, 9 k-points, spin-polarised, light settings): 49 s on 4 vCPUs (Intel Xeon).", "Together these used 3.3 vCPU-hours."]}}